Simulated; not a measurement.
{"formula": "K3LiPb3O8", "space_group": "R-3m", "property": "elastic stiffness", "method": {"name": "r²SCAN, from the stresses under strains of about 1% with the atoms relaxed, at 0 K", "program": "dft", "known_error": "In our tests of r²SCAN on semiconductors and insulators without moments, the bulk modulus was typically 6% from the measured one (167 crystals), and the shear modulus 4%, mostly too high (57)."}, "notes": ["The constants are the independent ones, in Voigt's notation, with x along a and y in the plane of a and b.", "The first three moduli are a polycrystal's, as Hill's means of Reuss's and Voigt's bounds, and they give the sound speeds and the Debye temperature. The hydrostatic bulk modulus is a single crystal's, in the limit of zero pressure. The minimum conductivity is Cahill's estimate of what vibrations alone would carry in the same solid fully disordered, at high temperature, and isn't the crystal's.", "An elastically stable crystal can still have unstable vibrations.", "The values leave out spin–orbit coupling.", "The remaining notes are on the crystal's structure and ground state.", "The gap in r²SCAN is typically 20 to 30% too narrow, by our tests."], "values": {"bulk_modulus_GPa": 71.1, "shear_modulus_GPa": 38.0, "young_modulus_GPa": 96.8, "poisson_ratio": 0.27, "elastically_stable": true, "elastic_constants_GPa": {"C11": 149, "C12": 55.2, "C13": 32.9, "C33": 111, "C44": 28.0, "C14": -6.2}, "density_g_per_cm3": 6.18, "hydrostatic_bulk_modulus_GPa": 69.7, "bulk_modulus_bounds_GPa": [69.7, 72.5], "shear_modulus_bounds_GPa": [36.1, 39.9], "universal_anisotropy_index": 0.56, "bulk_over_shear_modulus": 1.87, "young_moduli_along_x_y_z_GPa": [122, 122, 101], "linear_compressibilities_along_x_y_z_per_TPa": [3.8, 3.8, 6.74], "longitudinal_sound_speed_km_per_s": 4.44, "transverse_sound_speed_km_per_s": 2.48, "mean_sound_speed_km_per_s": 2.76, "debye_temperature_K": 329, "minimum_lattice_thermal_conductivity_W_per_m_K": 0.84}, "structure": {"cell": {"a": 6.62, "c": 18.562}, "sites": [["K", "9d", 0.5, 0, 0.5], ["Li", "3a", 0, 0, 0], ["Pb", "9e", 0.5, 0, 0], ["O", "6c", 0, 0, 0.266], ["O", "18h", 0.1617, 0.8383, 0.6076]], "relaxed_in": "r²SCAN", "starting_structure": "a calculated one from the Alexandria database"}, "ground_state": {"method": "r²SCAN", "program": "dft", "energy_above_hull_meV_per_atom": 27, "magnetic_order": "none"}, "run_times": {"this_property": ["r²SCAN relaxation in a fixed cell for the elastic constants, 5 runs (15 atoms, 108 k-points): from 7 s (1 step) to 19 s (4 steps) on 16 vCPUs (Intel Xeon), summing to 69 s."]}}